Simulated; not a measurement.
{"formula": "TiF2", "space_group": "Pc", "property": "relaxed structure and formation energy", "method": {"name": "r²SCAN+U+rVV10 (U = 1.4 eV on Ti)", "program": "dft", "known_error": "On oxides and halides with a U in our tests, it missed measured formation enthalpies by 0.03 eV per atom and volumes by 2% on average; but in 131 F-rich crystals, r²SCAN+rVV10, mostly without a U, made every volume smaller than the measured one, by 6% on average. Its competing phases and elements may have used any of our builds. Put on one zero, their energies agreed within 0.13 meV per atom in nine of ten, but about one magnetic run in fifty ended in another state."}, "notes": ["The hull is built from a list of measured and predicted phases of these elements, in the same method. Most of those were relaxed by a learned potential and then loosely by DFT, which in a few left the potential's cell as it was.", "The energies of the metals with a U, and of O₂, F₂ and Cl₂, each have a shift that is fitted to measured formation enthalpies.", "In our tests on fluorides of Cr and Co, the method favoured the metal's higher valence by about 0.2 eV per metal atom, which bears on the energy above the hull.", "A label such as F1 counts that element's sites, in the structure's order.", "The formation energy is relative to Ti's fitted energy and F₂'s fitted energy.", "A non-collinear magnetic order, of which none was calculated, may be lower.", "Its gap is called direct or indirect in the zone of the magnetic cell, which is twice as large as the crystal's primitive cell and folds its bands.", "In our tests on five chlorides and bromides, the gap in r²SCAN with a U was up to 1.5 eV too narrow. We have tested no fluoride, whose gap may be several eV too narrow.", "r²SCAN+U+rVV10 can choose the wrong magnetic order, or give one to a crystal that really has none.", "A U can give moments to a compound with one d electron that really has none, as it does the metal SrVO₃, and VO₂, whose ions really pair.", "With a U, an order of the d orbitals can distort a crystal far more than it really does."], "caution": "Some of these results are doubtful; see the notes after them.", "structure": {"cell": {"a": 5.113, "b": 2.926, "c": 5.139, "beta": 109.3}, "sites": [["Ti", "2a", 0, 0.2419, 0], ["F", "2a", 0.2583, 0.2567, 0.4123], ["F", "2a", 0.7415, 0.2567, 0.2424]], "relaxed_in": "r²SCAN+U+rVV10 (U = 1.4 eV on Ti)", "before_relaxation": {"source": "a calculated one from the Open Quantum Materials Database", "space_group": "R3m", "cell": {"a": 2.788, "c": 14.417}, "sites": [["Ti", "3a", 0, 0, 0], ["F", "3a", 0, 0, 0.2433], ["F", "3a", 0, 0, 0.4234]]}}, "values": {"formation_energy_eV_per_atom": -3.04, "energy_above_hull_meV_per_atom": 348, "band_gap_eV": 1.2, "gap_is_direct": true, "least_direct_gap_eV": 1.2, "density_g_per_cm3": 3.93, "volume_Å3_per_atom": 12.09, "magnetic_order": "antiferromagnetic", "kind_of_order_is_decided_in_this_method": true, "net_moment_μB_per_formula_unit": 0.0, "dimensions_of_bonding": 2, "is_polar": true, "nearest_neighbours_Å": {"Ti–F": 2.09}, "neighbours": {"Ti": "6 F (2 at 2.09, 2 at 2.11 and 2 at 2.12 Å) and 6 Ti (4 at 2.93 and 2 at 2.98 Å) [TiF₆ trigonal prism]", "F1": "3 Ti (1 at 2.09, 1 at 2.11 and 1 at 2.12 Å)", "F2": "3 Ti (1 at 2.09, 1 at 2.11 and 1 at 2.12 Å)"}, "lowest_mixture_of_other_formulas": [{"formula": "TiF3", "space_group": "C2/c", "share_of_atoms": 0.889, "formation_energy_eV_per_atom": -3.678, "structure_is_from": "the Materials Project"}, {"formula": "Ti", "share_of_atoms": 0.111}], "energy_above_that_mixture_meV_per_atom": 229}, "measured": ["Measured on TiF2 (phase not stated): density 3.79 g/cm³ (powder, 298 K).", "Measured on TiF2 (Fm-3m): volume 11.42 Å³/atom (diffraction)."], "notes_on_the_results": {"notes": ["A learned potential took the first steps in at least one of the crystal's relaxations, and DFT finished the one that gave this structure. No distortion of lower symmetry was looked for, except any that an order of spins or orbitals brings, so the crystal may be unstable against one.", "The crystal's structure is within 0.1 Å of space group R3m.", "The crystal's relaxation began in space group R3m with 3 atoms in the primitive cell, and didn't keep that symmetry.", "Through its 6 F, Ti shares edges with 6 Ti.", "The strongest bonds, judged by their lengths, form layers, and the shortest contact between those is F–F at 2.87 Å.", "The crystal lies 348 meV per atom above another structure of this formula, one from the Materials Project in space group Fm-3m. That structure has a formation energy of −3.388 eV per atom and 11.3 Å³ per atom, and is listed with 3 atoms in its primitive cell. On its own mesh of k-points, that structure's gap is 2.0 eV in r²SCAN+U+rVV10 (a full calculation may find another magnetic order, and a gap that differs by about 1 eV). The Materials Project or the COD lists a sample in that space group.", "The lowest calculated mixture of competing phases rests on the fitted energy of Ti, with which that metal's compounds are usually off by 0.1 eV for each of its atoms, and seldom by over 0.3. Alloys and other metal-rich compounds of Ti are left out in r²SCAN+U+rVV10, and one of them might lower the mixture.", "Occupations of the d shells' natural orbitals, out of 1 for each spin, with U = 1.4 eV on Ti: Ti, majority 0.84, 0.72, 0.24, 0.11, 0.10 and minority 0.15, 0.13, 0.10 × 2, 0.09.", "The electrons with a U may settle in several states, and this is the lowest that a search found in this cell. The orbitals with a U have less symmetry than the starting structure, and the atoms were free to follow."]}, "run_times": {"relaxation_and_ground_state": ["The learned potential PET-MAD, first guess at the structure, which DFT may not use (3 atoms): 14 s on 4 vCPUs (AMD EPYC).", "r²SCAN+U+rVV10 single point, 2 runs (3 atoms, 256 k-points, spin-polarised): 4 s each on 4 vCPUs (Intel Xeon).", "r²SCAN+U+rVV10 relaxation, 5 runs (3 atoms): from 4 s (256 k-points, 2 steps) to 9 s (256 k-points, 8 steps) on 4 vCPUs (Intel Xeon), summing to 31 s.", "r²SCAN+U+rVV10 single point, 21 runs: from 4 s (6 atoms, 98 k-points, spin-polarised, light settings) to 39 s (12 atoms, 128 k-points, spin-polarised, light settings) on 4 vCPUs (Intel Xeon), summing to 4.7 min.", "r²SCAN+U+rVV10 single point, 6 runs (spin-polarised): from 7 s (3 atoms, 256 k-points) to 16 s (12 atoms, 40 k-points, light settings) on 16 vCPUs (Intel Xeon), summing to 65 s.", "r²SCAN+U+rVV10 relaxation, 7 runs: from 26 s (3 atoms, 256 k-points, 11 steps) to 2.3 min (6 atoms, 800 k-points, spin-polarised, 2 steps) on 4 vCPUs (Intel Xeon), summing to 7.5 min.", "r²SCAN+U+rVV10 relaxation, 4 runs (spin-polarised): from 11 s (3 atoms, 500 k-points, 2 steps) to 55 s (3 atoms, 500 k-points, 9 steps) on 16 vCPUs (Intel Xeon), summing to 2.0 min.", "r²SCAN+U+rVV10 single point (3 atoms, 256 k-points, spin-polarised): 8 s on 4 vCPUs (Intel Xeon).", "r²SCAN+U+rVV10 search for the lowest filling of the orbitals, 3 runs (spin-polarised, light settings): from 50 s (3 atoms, 75 k-points) to 3.0 min (12 atoms, 20 k-points) on 4 vCPUs (Intel Xeon), summing to 5.4 min.", "r²SCAN+U+rVV10 single point with band energies, 2 runs (12 atoms, 400 k-points, spin-polarised): 31 s (bands at 122 k-points) and 69 s (bands at 10 k-points) on 16 vCPUs (Intel Xeon).", "Together these used 2.5 vCPU-hours."]}}